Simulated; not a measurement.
{"formula": "EuOs4Sb12", "space_group": "Im-3", "property": "Mössbauer parameters", "of": {"nucleus": "121Sb"}, "method": {"name": "r²SCAN+rVV10", "program": "dft", "known_error": "In our tests its isomer shifts missed 16 measured ones by 0.5 mm/s on average, and its quadrupole couplings missed 83 measured ones of various elements, three of them Sb's, by 10% in the median."}, "notes": ["The parameters are for atoms at rest. Velocities are for the γ ray of 37.13 keV. The coupling is eQVzz, for the ground level's tabulated quadrupole moment Q of −543 mb (Stone, IAEA, INDC(NDS)-0833, 2021).", "The hyperfine field rests on the calculated magnetic order, leaves out its orbital and dipolar parts, and isn't given as a value. At Sb in Pd₂MnSb it was 15% too large (Phys. Rev. C 13, OSTI 7362589).", "The isomer shift is against InSb, from the density at the nucleus by a straight line that is fitted to the measured shifts of 16 sites. In our tests that line put InSb itself at +0.47 mm/s, and not at zero. How well it ranks similar crystals hasn't been tested.", "Spin–orbit coupling is left out, which can move the gradients at and beside Eu, Os and Sb. In our tests it moved some heavy elements' by next to nothing, and Bi's in Bi₂Se₃ by over half.", "The gradients are those of the magnetic state, whose order, uneven filling of the orbitals or slight distortion can give a site a gradient or an asymmetry that the structure's symmetry forbids.", "The remaining notes are on the crystal's structure and ground state.", "r²SCAN puts Eu's filled 4f levels too high, which narrows the gap of a compound of divalent Eu or closes it, and its volume can be 5% too small."], "caution": "The crystal's structure or ground state is in some doubt; see the notes after the results.", "structure": {"cell": {"a": 9.336}, "sites": [["Eu", "2a", 0, 0, 0], ["Os", "8c", 0.25, 0.25, 0.25], ["Sb", "24g", 0, 0.1567, 0.3409]], "relaxed_in": "r²SCAN+rVV10", "starting_structure": "a calculated one from the Materials Project"}, "values": {"sites": {"Sb": {"isomer_shift_mm_per_s": 0.1, "quadrupole_coupling_mm_per_s": 8.84, "Vzz_1e21_V_per_m2": -20.2, "asymmetry": 0.44, "Vzz_axis": "along ⟨100⟩", "contact_hyperfine_field_T": null}}}, "ground_state": {"method": "r²SCAN+rVV10", "program": "dft", "energy_above_hull_meV_per_atom": 0, "magnetic_order": "ferromagnetic"}, "notes_on_the_results": {"notes": ["At Sb the calculation gives a contact hyperfine field of +1.7 T, counted as positive along the crystal's net spin moment.", "By Löwdin's projections, Sb's valence shell holds 1.64 s and 3.28 p electrons, of which the p orbital along the axis of Vzz holds 1.19 electrons, and the two across it 1.04 each on average. These counts move charge from anions to cations, so they compare only between sites with like neighbours, and to about 0.03 electron. In our tests an imbalance of under 0.2 electron followed the gradient poorly. In a few test crystals an s electron was worth about −19 mm/s of shift, and a p electron +1.", "The remaining notes are on the crystal's structure and ground state.", "The ground state's Fermi level lies about 0.8 eV below a gap of about 0.5 eV, with 2 holes between them for every 17 atoms.", "r²SCAN+rVV10 can choose the wrong magnetic order in a metal."]}, "run_times": {"this_property": ["r²SCAN+rVV10 single point with electric field gradients, 2 runs (17 atoms, spin-polarised): 53 s (6×6×6 k-mesh) and 78 s (8×8×8 k-mesh) on 16 vCPUs (AMD EPYC).", "r²SCAN+rVV10 single point (17 atoms, 6×6×6 k-mesh, spin-polarised): 63 s on 16 vCPUs (AMD EPYC).", "Together these used 52 vCPU-minutes."]}}